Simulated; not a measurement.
{"material": "amorphous B₀.₈Si₀.₂O₁.₆ on monolayer MoS₂", "family": "amorphous insulators on monolayer channels", "design": {"channel": "MoS2", "host": "B", "guest": "Si", "share": 0.2, "nitrogen": 0}, "what": "one periodic stack of amorphous B₀.₈Si₀.₂O₁.₆ and monolayer MoS₂, with two interfaces", "formula": "Mo12B44H8O92S24Si11", "method": "A stack is periodic, with one perfect trigonal prismatic sheet of 12 formula units between the two faces of a film of the insulator. The film was melted and quenched alone by the learned potential PET-MAD, with every mass set to 25 u, and four hydrogens on each face, which extra anions balance (two H₂O in an oxide). Restraints kept it within 21 Å, the anions apart, and each hydrogen on an anion near its face. That potential, with D3's dispersion, laid the sheet on the film and set the stack's height. Then r²SCAN+rVV10 relaxed its atoms for up to about eight steps at Γ, and r²SCAN at one other k-point lined up the sheet and the film's middle by the potentials at their atoms. The insulator's edges are medians over 6 cells of the glass alone, which PET-MAD quenched and r²SCAN relaxed. They are from PBE0 with 1/ε∞ of exact exchange, in one snapshot of PET-MAD's zero-point and 300 K vibrations. The sheet is cut from the 2H crystal, as r²SCAN+rVV10 relaxes that. Its edges are the free sheet's in HSE06, each moved as spin–orbit coupling moves r²SCAN's. The code is our DFT code, but for the crystal, the spin–orbit shifts and the glass's ε∞, which are VASP's.", "check_against_measurements": {"summary": "This method failed its check, against 20 barriers for holes by photoemission on MoS₂ and WS₂ of one or more layers. A change of insulator was 1.31 eV off (root mean square), where 0.5 was allowed and predicting no change gives 1.28. The values were 1.0 eV off, and the worst, one each of TiO₂ and ZnO, 2.5 eV. Three changes of channel on silica were 0.95 eV off, against 0.57. Six conduction edges by internal photoemission were from 0.4 eV too low to 1.4 eV too high. These figures are from before hydrogen was tethered to the anions in the melt. The channel's gap, which the barrier for electrons subtracts, is unchecked, as are the density, the permittivity and the bonds.", "properties": {}}, "caveats": ["The barriers rest on the dipoles of the film's faces, which the potential and the assumed amount of hydrogen set, and the standard errors leave that out. The potential feels no long-range field, and nothing keeps a film unpolarised. So a stack's barriers are for the film's middle, between faces whose own can differ by 2 eV. An insulator that is grown on a sheet may meet it quite differently, and its screening of the sheet's gap isn't included.", "A stack has a gap if r²SCAN gives it over 0.3 eV at its one k-point. The others are averaged in, and the mean is unsound if they are the majority.", "By our own rule, a cell is partly crystallised if its cations' strongest Bragg peak is over half a perfect crystal's. Glassy ones have 0.15 to 0.4 of it, and some lie between.", "The hybrid's gaps of these glasses can miss those of real films by about 2 eV either way. Silica's is 9.9 eV against a measured 8.9 (Afanas'ev and Stesmans, 2000).", "The quick quench leaves defects in some films, such as molecules of water, or silicon with under four anions."], "this_stack": {"electron_barrier_ev": 3.065, "hole_barrier_ev": 5.23, "r2scan_gap_at_one_k_point_ev": 2.134}, "mean_of_all_stacks": {"electron_barrier_ev": 3.553, "hole_barrier_ev": 4.742, "percent_with_a_gap": 93.75}, "partly_crystallised": false, "strongest_bragg_peak_of_the_cations": 0.154, "closest_pair_across_without_hydrogen": {"atoms": "S–O", "angstrom": 3.13}, "hydrogens_on_no_anion": 0, "oxygens_with_two_or_more_hydrogens": 1, "silicons_with_under_four_anions": 0, "quench_ps": 14.1, "structure_from_learned_potential": {"lattice_angstrom": [[11.0, 0.0, 0.0], [-5.5, 9.526, 0.0], [0.0, 0.0, 27.352]], "sites_fractional": [["Mo", 0.1738, 0.6627, 0.0586], ["S", 0.8402, 0.3287, 0.0019], ["S", 0.8404, 0.3297, 0.1155], ["Mo", 0.3413, 0.9961, 0.0583], ["S", 0.0063, 0.6615, 0.0019], ["S", 0.007, 0.6623, 0.1156], ["Mo", 0.1744, 0.1628, 0.0586], ["S", 0.8408, 0.8295, 0.002], ["S", 0.8403, 0.8277, 0.1156], ["Mo", 0.3412, 0.496, 0.0584], ["S", 0.007, 0.1621, 0.0023], ["S", 0.0083, 0.1636, 0.1158], ["Mo", 0.508, 0.8292, 0.059], ["S", 0.1738, 0.4959, 0.0019], ["S", 0.1744, 0.4964, 0.1154], ["Mo", 0.5081, 0.3291, 0.0586], ["S", 0.1741, 0.9959, 0.0018], ["S", 0.1745, 0.996, 0.1152], ["Mo", 0.6742, 0.6619, 0.0585], ["S", 0.3415, 0.3293, 0.0018], ["S", 0.3411, 0.3297, 0.1155], ["Mo", 0.841, 0.9957, 0.0595], ["S", 0.508, 0.6629, 0.0018], ["S", 0.5076, 0.662, 0.1155], ["Mo", 0.6735, 0.1626, 0.059], ["S", 0.3419, 0.8295, 0.0019], ["S", 0.3408, 0.8299, 0.1154], ["Mo", 0.8403, 0.4956, 0.0586], ["S", 0.5077, 0.1625, 0.0016], ["S", 0.5063, 0.1621, 0.1154], ["Mo", 0.0071, 0.8284, 0.0586], ["S", 0.6744, 0.4961, 0.0015], ["S", 0.6749, 0.4961, 0.1152], ["Mo", 0.007, 0.329, 0.0587], ["S", 0.6755, 0.9965, 0.0029], ["S", 0.6738, 0.9963, 0.1161], ["O", 0.1218, 0.1576, 0.4049], ["B", 0.4344, 0.1084, 0.8339], ["O", 0.8369, 0.9647, 0.7164], ["O", 0.0731, 0.7459, 0.2816], ["O", 0.4629, 0.1333, 0.2972], ["Si", 0.8072, 0.8052, 0.255], ["O", 0.8654, 0.2828, 0.7047], ["B", 0.6534, 0.438, 0.8135], ["B", 0.9686, 0.0735, 0.705], ["O", 0.025, 0.3137, 0.4837], ["O", 0.14, 0.5747, 0.2688], ["O", 0.6271, 0.2923, 0.5729], ["O", 0.3862, 0.4616, 0.3416], ["O", 0.4315, 0.0567, 0.6841], ["O", 0.1599, 0.0082, 0.7786], ["O", 0.0182, 0.6422, 0.5052], ["O", 0.8377, 0.3045, 0.6004], ["O", 0.4491, 0.2775, 0.6641], ["B", 0.8946, 0.525, 0.5155], ["B", 0.3816, 0.5547, 0.8017], ["B", 0.9667, 0.4161, 0.6924], ["O", 0.383, 0.1953, 0.8411], ["B", 0.075, 0.0633, 0.4441], ["B", 0.9326, 0.6542, 0.2742], ["O", 0.3515, 0.9066, 0.4422], ["O", 0.1523, 0.3736, 0.2885], ["O", 0.1869, 0.9327, 0.6635], ["B", 0.3135, 0.9379, 0.6691], ["B", 0.043, 0.7111, 0.8708], ["O", 0.5421, 0.8508, 0.3084], ["B", 0.0882, 0.3254, 0.5275], ["O", 0.8582, 0.5271, 0.296], ["B", 0.4583, 0.9402, 0.4103], ["O", 0.64, 0.2521, 0.4314], ["B", 0.4077, 0.0693, 0.3408], ["O", 0.0343, 0.8129, 0.8455], ["B", 0.7599, 0.309, 0.404], ["O", 0.6722, 0.0999, 0.7418], ["B", 0.701, 0.2289, 0.5878], ["O", 0.1896, 0.2873, 0.5291], ["B", 0.6728, 0.989, 0.5826], ["O", 0.4112, 0.0025, 0.8663], ["B", 0.7938, 0.8572, 0.7489], ["O", 0.9956, 0.1105, 0.6567], ["O", 0.8623, 0.6955, 0.2432], ["O", 0.0053, 0.519, 0.7271], ["O", 0.7615, 0.3648, 0.3592], ["O", 0.6109, 0.239, 0.2315], ["Si", 0.0881, 0.7905, 0.5346], ["O", 0.3227, 0.8195, 0.6608], ["O", 0.6351, 0.9864, 0.892], ["Si", 0.6132, 0.7919, 0.4237], ["B", 0.1727, 0.7072, 0.2821], ["O", 0.3473, 0.4758, 0.8369], ["O", 0.6456, 0.2672, 0.692], ["O", 0.8222, 0.8238, 0.3145], ["B", 0.4351, 0.3589, 0.63], ["B", 0.5435, 0.5897, 0.2369], ["O", 0.6546, 0.7645, 0.7572], ["Si", 0.3144, 0.4107, 0.2869], ["O", 0.6573, 0.0941, 0.2819], ["O", 0.4362, 0.1038, 0.4948], ["B", 0.5769, 0.152, 0.2708], ["O", 0.6308, 0.0859, 0.5896], ["O", 0.4025, 0.7528, 0.8753], ["O", 0.508, 0.8065, 0.7025], ["B", 0.5291, 0.7401, 0.7401], ["O", 0.4088, 0.6326, 0.7629], ["B", 0.6532, 0.986, 0.3071], ["O", 0.8919, 0.9535, 0.2265], ["O", 0.925, 0.8561, 0.6318], ["O", 0.8775, 0.3105, 0.4213], ["Si", 0.9027, 0.9867, 0.6174], ["O", 0.8983, 0.1221, 0.8831], ["B", 0.505, 0.1997, 0.6797], ["O", 0.1737, 0.3187, 0.9147], ["O", 0.94, 0.5718, 0.8711], ["O", 0.3034, 0.2659, 0.2707], ["O", 0.6921, 0.3898, 0.8556], ["O", 0.8867, 0.8347, 0.774], ["O", 0.7437, 0.9609, 0.6179], ["B", 0.5752, 0.0531, 0.7771], ["O", 0.6164, 0.704, 0.5635], ["B", 0.401, 0.7707, 0.3139], ["O", 0.2904, 0.0712, 0.356], ["O", 0.0707, 0.1426, 0.7387], ["O", 0.7596, 0.8551, 0.3937], ["B", 0.1731, 0.1326, 0.7629], ["B", 0.6312, 0.7963, 0.5271], ["O", 0.3411, 0.2934, 0.5925], ["B", 0.2977, 0.3608, 0.5609], ["B", 0.771, 0.0567, 0.8875], ["Si", 0.5148, 0.248, 0.4636], ["O", 0.3482, 0.6546, 0.3432], ["O", 0.6394, 0.7651, 0.4797], ["B", 0.7252, 0.2173, 0.7128], ["O", 0.1686, 0.0119, 0.4471], ["B", 0.6654, 0.3991, 0.5399], ["O", 0.1572, 0.7464, 0.8997], ["B", 0.4152, 0.5857, 0.3622], ["O", 0.4283, 0.7012, 0.6254], ["O", 0.4087, 0.5471, 0.2514], ["O", 0.5778, 0.3793, 0.5012], ["B", 0.9778, 0.979, 0.5215], ["Si", 0.0387, 0.8054, 0.6414], ["O", 0.5124, 0.1282, 0.7917], ["O", 0.7738, 0.0078, 0.3288], ["B", 0.9788, 0.3724, 0.6059], ["O", 0.9729, 0.0344, 0.4769], ["B", 0.8209, 0.5102, 0.845], ["O", 0.5724, 0.4878, 0.2238], ["O", 0.2962, 0.2553, 0.7702], ["O", 0.3085, 0.8054, 0.2931], ["O", 0.3581, 0.5033, 0.5604], ["O", 0.0365, 0.4422, 0.649], ["O", 0.5311, 0.3976, 0.7915], ["B", 0.0148, 0.6464, 0.7218], ["B", 0.8676, 0.4317, 0.3257], ["O", 0.7854, 0.5522, 0.8014], ["O", 0.07, 0.7413, 0.7593], ["O", 0.5044, 0.6393, 0.4006], ["O", 0.9683, 0.6774, 0.68], ["O", 0.5078, 0.5041, 0.6338], ["O", 0.9682, 0.3957, 0.3209], ["Si", 0.2583, 0.132, 0.4045], ["O", 0.9534, 0.0373, 0.5617], ["Si", 0.4913, 0.9123, 0.8587], ["O", 0.8652, 0.3963, 0.4985], ["B", 0.3428, 0.9656, 0.4854], ["O", 0.0744, 0.7513, 0.5919], ["B", 0.9247, 0.3412, 0.4681], ["B", 0.0873, 0.4494, 0.2929], ["O", 0.5448, 0.932, 0.8022], ["B", 0.4193, 0.7758, 0.6634], ["O", 0.4033, 0.2563, 0.4268], ["O", 0.6379, 0.921, 0.5384], ["O", 0.4735, 0.0129, 0.3674], ["O", 0.0008, 0.8698, 0.5249], ["O", 0.0649, 0.3784, 0.5696], ["O", 0.5536, 0.8987, 0.4185], ["B", 0.7853, 0.8961, 0.346], ["O", 0.7905, 0.5248, 0.5431], ["Si", 0.0341, 0.8482, 0.7879], ["O", 0.6447, 0.7303, 0.2374], ["O", 0.2509, 0.8845, 0.5207], ["Si", 0.4816, 0.6069, 0.5974], ["B", 0.4013, 0.2841, 0.8021], ["H", 0.6711, 0.5209, 0.2194], ["H", 0.6897, 0.2462, 0.2138], ["H", 0.3809, 0.2484, 0.273], ["H", 0.9765, 0.0252, 0.2417], ["H", 0.0839, 0.2551, 0.8999], ["H", 0.3047, 0.7137, 0.8847], ["H", 0.2191, 0.8472, 0.8996], ["H", 0.2364, 0.3719, 0.8882]]}, "structure_after_r2scan": {"lattice_angstrom": [[11.0, 0.0, 0.0], [-5.5, 9.526, 0.0], [0.0, 0.0, 27.352]], "sites_fractional": [["Mo", 0.1717, 0.6253, 0.0733], ["S", 0.8385, 0.2921, 0.0161], ["S", 0.8387, 0.2923, 0.1303], ["Mo", 0.3382, 0.9588, 0.0731], ["S", 0.005, 0.6254, 0.0162], ["S", 0.0051, 0.6257, 0.1304], ["Mo", 0.1723, 0.1262, 0.0733], ["S", 0.839, 0.7932, 0.0158], ["S", 0.838, 0.7921, 0.1298], ["Mo", 0.3382, 0.4587, 0.0727], ["S", 0.0056, 0.1256, 0.0164], ["S", 0.0057, 0.126, 0.1306], ["Mo", 0.505, 0.7923, 0.073], ["S", 0.1712, 0.459, 0.0159], ["S", 0.1725, 0.4587, 0.1302], ["Mo", 0.5052, 0.2925, 0.0732], ["S", 0.1718, 0.9596, 0.0161], ["S", 0.1718, 0.9589, 0.1303], ["Mo", 0.6718, 0.6258, 0.0727], ["S", 0.3389, 0.292, 0.0159], ["S", 0.3389, 0.2932, 0.1303], ["Mo", 0.8389, 0.9594, 0.0734], ["S", 0.5049, 0.6258, 0.0156], ["S", 0.5047, 0.6253, 0.1296], ["Mo", 0.6714, 0.1254, 0.0733], ["S", 0.3381, 0.792, 0.0159], ["S", 0.3385, 0.7922, 0.1303], ["Mo", 0.8385, 0.4591, 0.0732], ["S", 0.505, 0.1256, 0.016], ["S", 0.5041, 0.1252, 0.1301], ["Mo", 0.0051, 0.7923, 0.0731], ["S", 0.672, 0.4588, 0.0159], ["S", 0.6722, 0.4597, 0.1301], ["Mo", 0.0056, 0.2923, 0.0732], ["S", 0.6728, 0.9593, 0.0164], ["S", 0.6714, 0.9587, 0.1304], ["O", 0.1471, 0.1854, 0.3965], ["B", 0.4393, 0.1574, 0.8327], ["O", 0.8368, 0.0087, 0.7112], ["O", 0.1137, 0.7392, 0.2643], ["O", 0.4845, 0.1227, 0.2985], ["Si", 0.7996, 0.7842, 0.2595], ["O", 0.8641, 0.3099, 0.6965], ["B", 0.6525, 0.4842, 0.8092], ["B", 0.9683, 0.1102, 0.6956], ["O", 0.0523, 0.3662, 0.4677], ["O", 0.1551, 0.5492, 0.2513], ["O", 0.6466, 0.3017, 0.5645], ["O", 0.3527, 0.4068, 0.3385], ["O", 0.4307, 0.0641, 0.6883], ["O", 0.1721, 0.0443, 0.7656], ["O", 0.045, 0.6936, 0.4971], ["O", 0.8342, 0.2677, 0.5921], ["O", 0.4285, 0.2579, 0.6535], ["B", 0.9299, 0.5651, 0.501], ["B", 0.3914, 0.59, 0.8115], ["B", 0.9575, 0.4427, 0.6807], ["O", 0.3806, 0.2391, 0.8354], ["B", 0.0992, 0.0987, 0.4377], ["B", 0.971, 0.672, 0.2611], ["O", 0.3489, 0.8998, 0.444], ["O", 0.1405, 0.3355, 0.2745], ["O", 0.1922, 0.9562, 0.6603], ["B", 0.3121, 0.9517, 0.6697], ["B", 0.0387, 0.7672, 0.8683], ["O", 0.5527, 0.8069, 0.3087], ["B", 0.0887, 0.3736, 0.5155], ["O", 0.8816, 0.5397, 0.2784], ["B", 0.4395, 0.9054, 0.4089], ["O", 0.6554, 0.2634, 0.413], ["B", 0.4193, 0.0572, 0.3409], ["O", 0.0445, 0.861, 0.8346], ["B", 0.7749, 0.3208, 0.3853], ["O", 0.6865, 0.1449, 0.7458], ["B", 0.6983, 0.2171, 0.5791], ["O", 0.1795, 0.3268, 0.5277], ["B", 0.6499, 0.9747, 0.5747], ["O", 0.4165, 0.0577, 0.8674], ["B", 0.8029, 0.9009, 0.7429], ["O", 0.9858, 0.1429, 0.6466], ["O", 0.9163, 0.7467, 0.2411], ["O", 0.0054, 0.5472, 0.7154], ["O", 0.7737, 0.3737, 0.3403], ["O", 0.6565, 0.2255, 0.2381], ["Si", 0.1066, 0.835, 0.5295], ["O", 0.3188, 0.8322, 0.6605], ["O", 0.616, 0.0147, 0.9035], ["Si", 0.5687, 0.7303, 0.4247], ["B", 0.2, 0.6847, 0.2643], ["O", 0.3505, 0.4949, 0.8415], ["O", 0.6393, 0.2826, 0.6872], ["O", 0.802, 0.7783, 0.3196], ["B", 0.4154, 0.3544, 0.6272], ["B", 0.5484, 0.5351, 0.2452], ["O", 0.6684, 0.8161, 0.7596], ["Si", 0.2983, 0.3624, 0.2811], ["O", 0.6599, 0.0543, 0.2879], ["O", 0.4708, 0.1228, 0.4818], ["B", 0.5991, 0.13, 0.2751], ["O", 0.6103, 0.0748, 0.5784], ["O", 0.3792, 0.7963, 0.8715], ["O", 0.4955, 0.8469, 0.715], ["B", 0.5364, 0.7878, 0.75], ["O", 0.4267, 0.6829, 0.7772], ["B", 0.6561, 0.9464, 0.3124], ["O", 0.8308, 0.9346, 0.2386], ["O", 0.9374, 0.8958, 0.6247], ["O", 0.8941, 0.324, 0.4026], ["Si", 0.9001, 0.0146, 0.608], ["O", 0.8699, 0.0765, 0.9007], ["B", 0.4984, 0.204, 0.677], ["O", 0.1657, 0.2755, 0.9207], ["O", 0.9322, 0.6294, 0.8704], ["O", 0.2852, 0.2146, 0.2674], ["O", 0.6855, 0.4463, 0.8546], ["O", 0.9011, 0.87, 0.7582], ["O", 0.7339, 0.9622, 0.6089], ["B", 0.589, 0.1012, 0.7814], ["O", 0.5833, 0.681, 0.5679], ["B", 0.4106, 0.7311, 0.3056], ["O", 0.3162, 0.0812, 0.3576], ["O", 0.0796, 0.1767, 0.7261], ["O", 0.7202, 0.786, 0.3991], ["B", 0.181, 0.1685, 0.7519], ["B", 0.5903, 0.7595, 0.5278], ["O", 0.3227, 0.3049, 0.5881], ["B", 0.2724, 0.3821, 0.5652], ["B", 0.7472, 0.046, 0.903], ["Si", 0.5466, 0.2683, 0.4517], ["O", 0.3389, 0.6132, 0.3339], ["O", 0.5842, 0.7076, 0.4824], ["B", 0.7271, 0.2451, 0.7102], ["O", 0.1944, 0.0515, 0.4451], ["B", 0.7013, 0.4088, 0.5309], ["O", 0.1411, 0.8082, 0.903], ["B", 0.3855, 0.5334, 0.3585], ["O", 0.4483, 0.7189, 0.6424], ["O", 0.4095, 0.4989, 0.249], ["O", 0.6269, 0.3975, 0.4896], ["B", 0.987, 0.0151, 0.5133], ["Si", 0.0441, 0.8379, 0.6352], ["O", 0.5234, 0.1758, 0.7924], ["O", 0.7656, 0.9672, 0.3415], ["B", 0.9617, 0.3887, 0.5928], ["O", 0.9924, 0.0732, 0.4682], ["B", 0.8163, 0.5627, 0.8429], ["O", 0.5754, 0.4281, 0.2503], ["O", 0.2981, 0.2942, 0.7625], ["O", 0.3371, 0.7732, 0.2771], ["O", 0.3152, 0.517, 0.5792], ["O", 0.0111, 0.4689, 0.6342], ["O", 0.5316, 0.4402, 0.7853], ["B", 0.0157, 0.6756, 0.7129], ["B", 0.8762, 0.4312, 0.3049], ["O", 0.7866, 0.5931, 0.7958], ["O", 0.0768, 0.7698, 0.7505], ["O", 0.4588, 0.5788, 0.4011], ["O", 0.9644, 0.7086, 0.6727], ["O", 0.4855, 0.4944, 0.6395], ["O", 0.9591, 0.3744, 0.2969], ["Si", 0.285, 0.1624, 0.3998], ["O", 0.9461, 0.0648, 0.552], ["Si", 0.4881, 0.9591, 0.8633], ["O", 0.9042, 0.4682, 0.4655], ["B", 0.361, 0.9875, 0.4815], ["O", 0.0834, 0.787, 0.586], ["B", 0.9522, 0.3868, 0.4459], ["B", 0.0858, 0.4218, 0.274], ["O", 0.5629, 0.9866, 0.8096], ["B", 0.4202, 0.7996, 0.6728], ["O", 0.4297, 0.2874, 0.4219], ["O", 0.6008, 0.8884, 0.5345], ["O", 0.4585, 0.9721, 0.3646], ["O", 0.0148, 0.9095, 0.5191], ["O", 0.0395, 0.4267, 0.551], ["O", 0.5135, 0.839, 0.4163], ["B", 0.7629, 0.8432, 0.3535], ["O", 0.8313, 0.5262, 0.5377], ["Si", 0.046, 0.8848, 0.7764], ["O", 0.6469, 0.6727, 0.2384], ["O", 0.2717, 0.9368, 0.5204], ["Si", 0.4614, 0.6078, 0.6087], ["B", 0.4008, 0.3267, 0.7963], ["H", 0.6708, 0.4477, 0.2475], ["H", 0.7273, 0.2163, 0.2204], ["H", 0.3695, 0.2076, 0.2681], ["H", 0.9198, 0.0162, 0.2461], ["H", 0.0727, 0.215, 0.9076], ["H", 0.2914, 0.7695, 0.8883], ["H", 0.202, 0.9091, 0.9026], ["H", 0.2198, 0.3399, 0.895]]}, "definitions": "The barrier for holes is the channel's valence edge less the insulator's, and that for electrons is the insulator's conduction edge less the channel's. By our own rule, the glass's valence edge passes over one filled level for every 20 anions, which in oxides usually puts it 0.2 to 0.7 eV under the highest, and with nitrogen can put it further. Its conduction edge passes over up to as many empty levels that are spread over fewer than ten atoms.", "run_times": ["r²SCAN and HSE06 on the channel in our DFT code, 2 runs (3 to 12 atoms): 8 to 30 s each on 16 vCPUs (AMD EPYC, Intel Xeon).", "melt, quench and vibrations of the glass with PET-MAD, 6 runs (130 atoms): 3,027 to 3,882 s each on 4 vCPUs (AMD EPYC).", "r²SCAN relaxation of the glass in our DFT code, 6 runs (130 atoms): 197 to 810 s each on 16 vCPUs (AMD EPYC, Intel Xeon).", "levels of the glass in our DFT code, once with HSE06 and twice with dielectric-dependent PBE0, 6 runs (130 atoms): 247 to 446 s each on 16 vCPUs (AMD EPYC).", "melt and quench of the film with PET-MAD, 16 runs (155 atoms): 1,628 to 8,226 s each on 4 vCPUs (AMD EPYC, Intel Xeon).", "relaxation of the sheet on the film with PET-MAD and D3, 16 runs (191 atoms): 598 to 1,290 s each on 4 vCPUs (AMD EPYC).", "r²SCAN+rVV10 relaxation of the stack in our DFT code, 16 runs (191 atoms): 66 to 151 s each on 16 vCPUs (AMD EPYC, Intel Xeon)."]}